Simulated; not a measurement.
{"formula": "Ba2SmInTe5", "space_group": "Cmc2_1", "property": "the gap in a hybrid made for molecules, with unscreened exchange at long range", "method": {"name": "a long-range corrected hybrid, starting from the crystal as relaxed in r²SCAN+rVV10", "program": "dft", "settings": {"hybrid": "CAM-B3LYP"}, "run_in": "CAM-B3LYP", "as_run": ["The DFT code calculated the crystal as relaxed in r²SCAN+rVV10, with no atom moved, in CAM-B3LYP, which has 19% exact exchange at short range and 65% at long range, with parameters fitted to molecules."], "in_general": "CAM-B3LYP (Yanai et al., 2004) and LC-ωPBE (Vydrov and Scuseria, 2006) lack a crystal's screening. Spin–orbit coupling and zero-point motion are left out. Allowing for those, in our tests CAM-B3LYP's gaps were 1 to 3 eV too wide in semiconductors and main-group oxides, and LC-ωPBE's 4 to 5, reaching 5 and 7 with partly filled d shells. CAM-B3LYP was within about 1 eV in alkali halides and alkaline-earth fluorides. The DFT code gives the levels and the moments. Our own scripts find the band edges, taking levels between the k-mesh's points from a like hybrid of shorter range.", "caveats": ["The 4f electrons of Sm are held in the core, so these bands lack their levels, some of which may really lie inside a gap.", "Spin–orbit coupling, which is left out, may narrow this gap. In our tests on 257 tellurides, pooled over methods from PBE and r²SCAN to hybrids and G₀W₀, it took 0.2 eV off the gap in the median, and up to 0.6.", "Our PAW files hold the 4f electrons of Sm in the core, as those of a trivalent ion, so its 4f moments and levels are left out unless a method treats that shell by name."]}, "notes": ["The DFT code calculated the crystal as relaxed in r²SCAN+rVV10, with no atom moved, in CAM-B3LYP, which has 19% exact exchange at short range and 65% at long range, with parameters fitted to molecules.", "The 4f electrons of Sm are held in the core, so these bands lack their levels, some of which may really lie inside a gap."], "structure": {"cell": {"a": 4.571, "b": 20.313, "c": 14.19}, "sites": [["Ba", "4a", 0, 0.1186, 0], ["Ba", "4a", 0, 0.1292, 0.3657], ["Sm", "4a", 0, 0.2091, 0.6646], ["In", "4a", 0, 0.4437, 0.2482], ["Te", "4a", 0, 0.0474, 0.6315], ["Te", "4a", 0, 0.2923, 0.018], ["Te", "4a", 0, 0.3107, 0.3204], ["Te", "4a", 0, 0.358, 0.6808], ["Te", "4a", 0, 0.4959, 0.9205]], "relaxed_in": "r²SCAN+rVV10", "starting_structure": "a measured one from the Crystallography Open Database"}, "values": {"band_gap_by_CAM-B3LYP_in_eV": 3.71}, "notes_on_the_results": {"notes": ["Band gap (CAM-B3LYP): 3.71 eV, direct, at Γ. Spin–orbit coupling, which is left out, may narrow this gap. In our tests on 257 tellurides, pooled over methods from PBE and r²SCAN to hybrids and G₀W₀, it took 0.2 eV off the gap in the median, and up to 0.6. r²SCAN+rVV10's own gap is 1.01 eV, and direct."]}, "run_times": {"this_calculation": ["CAM-B3LYP single point (18 atoms, 24 k-points): 4.8 min on 32 vCPUs (AMD EPYC).", "The DFT code, double-range-separated hybrid single point with band energies (18 atoms, 24 k-points, bands at 2 k-points): 4.8 min on 32 vCPUs (AMD EPYC).", "Together these used 5.2 vCPU-hours."]}}